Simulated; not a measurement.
{"formula": "Cs2RbTaTe4", "space_group": "I-42m", "property": "spin–orbit splittings at the band edges", "method": {"name": "r²SCAN with spin–orbit coupling", "program": "dft", "known_error": "In our tests on 11 semiconductors with no atom heavier than tellurium, r²SCAN's split-off energies were typically 5% under the measured ones (in Carrier and Wei, arXiv:cond-mat/0403409), while its gaps are usually too narrow, and its spin splittings have had only one test against measurement (Sakano et al., arXiv:1205.3005)."}, "notes": ["The bands, and so the gap, were made self-consistent with spin–orbit coupling, with no atom moved.", "Coordinates of k are in the reciprocal axes of the conventional cell.", "The remaining notes are on the crystal's structure and ground state.", "The gap in r²SCAN+rVV10 is typically 20 to 30% too narrow, by our tests.", "With spin–orbit coupling a gap in r²SCAN+rVV10 is usually too narrow, so it needn't be nearer the real one than the gap without."], "values": {"r²SCAN_gap_without_the_coupling_eV": 1.7, "r²SCAN_gap_with_the_coupling_eV": 1.56, "valence_top_at": "zone-boundary point k = (1, 0, 0)", "conduction_bottom_at": "zone-boundary point k = (1, 0, 0)", "valence_split_off_energy_eV": 0.41, "valence_spin_splitting_meV": 0, "valence_spin_splitting_coefficient_α_eV_Å": 0.06, "conduction_spin_splitting_meV": 0, "conduction_spin_splitting_coefficient_α_eV_Å": 0.11}, "structure": {"cell": {"a": 9.1, "c": 8.7}, "sites": [["Cs", "4c", 0, 0.5, 0], ["Rb", "2a", 0, 0, 0], ["Ta", "2b", 0, 0, 0.5], ["Te", "8i", 0.1664, 0.1664, 0.3261]], "relaxed_in": "r²SCAN+rVV10", "starting_structure": "a calculated one from the Open Quantum Materials Database"}, "ground_state": {"method": "r²SCAN+rVV10", "program": "dft", "energy_above_hull_meV_per_atom": 55, "magnetic_order": "none"}, "notes_on_the_results": {"notes": ["Without the coupling, the valence edge at the zone-boundary point k = (1, 0, 0) has three levels within 78 meV. With it, the second pair of levels there lies 38 meV lower than the first, and the third 430 meV lower. That fits one threefold level which the crystal field has split, with a split-off energy of 405 meV, though the levels' orbitals weren't examined.", "Without the coupling, the conduction edge isn't a threefold level that lies clear of the other bands, so it gets no split-off energy.", "Spins at the valence edge: the band's two branches lie within 1 meV of each other. Near the zone-boundary point k = (1, 0, 0) they part by 2αk, with a linear coefficient α of 0.06 eV Å across [0 0 1] and next to nothing along it. The two branches carry next to no spin. What they have is about 2% of a full spin, and its share on one axis, 50%, doesn't count.", "Spins at the conduction edge: the band's two branches lie within 1 meV of each other. Near the zone-boundary point k = (1, 0, 0) they part by 2αk, with a linear coefficient α of 0.11 eV Å across [0 0 1] and next to nothing along it. The spins turn the opposite way to k as k goes round the point, in Dresselhaus's pattern. Their component along any one axis makes up at most 50% of their squared length, with each direction of k weighted by its splitting squared. Rashba's pattern makes up 0% of the spins' squared length, with the same weights."]}, "run_times": {"this_property": ["r²SCAN single point, 2 runs (8 atoms): 4 s (3×3×3 k-mesh) and 14 s (5×5×5 k-mesh) on 4 vCPUs (AMD EPYC).", "r²SCAN single point with band energies, 2 runs (8 atoms, 3×3×3 k-mesh): 10 s (bands at 3 k-points) and 20 s (bands at 38 k-points) on 4 vCPUs (AMD EPYC).", "r²SCAN+SOC single point with band energies (8 atoms, 3×3×3 k-mesh, with a search for the band edges over many further k-points): 27 s on 16 vCPUs (AMD EPYC).", "Together these used 10 vCPU-minutes."]}}